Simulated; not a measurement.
{"formula": "BaAu2SnS4", "space_group": "C222_1", "property": "large polarons", "method": {"name": "r²SCAN+rVV10, by Fröhlich's model and Feynman's solution of it, from the band masses, the Born charges and the vibrations at Γ, with the response to a field in r²SCAN", "program": "dft", "known_error": "In our tests on six simple semiconductors and halides, the electrons' coupling lay within 20% of the value that follows from measurements in five (listed by Devreese, arXiv:cond-mat/0004497) and was half of it in CuCl (whose measured phonon we took from memory), and holes, edges of d or f bands and compounds of Pb, Bi or Po weren't tested."}, "notes": ["Spin–orbit coupling is left out. Where an edge is made of the levels of Au or Sn, other than s levels, it can change that carrier's mass severalfold, and the other values change with the mass.", "Masses are in electron masses, at the polar phonons' energy from each band edge, and α is the Fröhlich coupling. The model leaves out short-range forces, which can trap a carrier whatever its α.", "Here k is in the reciprocal vectors of the cell that is given."], "caution": "Some of these results are doubtful; see the notes after them.", "values": {"electron_frohlich_coupling": null, "electron_polaron_binding_meV": null, "electron_polaron_mass_m_e": null, "hole_frohlich_coupling": null, "hole_polaron_binding_meV": null, "hole_polaron_mass_m_e": null, "mean_longitudinal_polar_phonon_meV": null}, "structure": {"cell": {"a": 6.709, "b": 10.991, "c": 10.955}, "sites": [["Ba", "4b", 0, 0.2201, 0.25], ["Au", "8c", 0.003, 0.0932, 0.5971], ["Sn", "4a", 0.499, 0, 0], ["S", "8c", 0.2152, 0.3222, 0.0055], ["S", "8c", 0.2137, 0.4885, 0.3202]], "relaxed_in": "r²SCAN+rVV10", "starting_structure": "a calculated one from the Open Quantum Materials Database"}, "ground_state": {"method": "r²SCAN+rVV10", "program": "dft", "energy_above_hull_meV_per_atom": 0, "magnetic_order": "none"}, "notes_on_the_results": {"notes": ["A polar vibration is so soft that the coupling depends on small errors in the forces. The lowest polar one lies at 30 cm⁻¹, and its kinetic energy is 73% Au and 15% S. Adding (2.5 meV)² to the square of each vibration's energy changes the coupling by more than our limit of 8%.", "ε∞ is 6.86 and ε₀ is 11.6, and 1/ε∞ − 1/ε₀, as a mean over directions, is 0.0602. The longitudinal polar modes that screen most lie between 6 and 43 meV. One mean stands for them only roughly. Of all this, only ε∞ counts as a value.", "Electrons, at Γ: the conductivity mass is 0.37, and α uses ⟨√m⟩² = 0.37. Summed over the polar modes, α is 1.12, and with a mean phonon of 17 meV the length √(ħ/2mω) is 24.4 Å. The polaron is bound by 19.5 meV, and its mass is 0.45. None of these numbers for the electrons counts as a value, since they rest on that soft vibration.", "Holes, at the zone-boundary point k = (0, 1, 0): the conductivity mass is 0.47, and α uses ⟨√m⟩² = 0.50. Summed over the polar modes, α is 1.27, and with a mean phonon of 17 meV the length √(ħ/2mω) is 21.0 Å. The polaron is bound by 22.3 meV, and its mass is 0.61. By direction and band, the masses run from about 0.31 to 0.95 or more, so one mass stands for them only roughly. None of these numbers for the holes counts as a value, since they rest on that soft vibration.", "With so narrow a calculated gap, ε∞ and a light band's mass can be far off, and the polarons' values with them.", "The remaining notes are on the crystal's structure and ground state.", "At its size, the gap in r²SCAN+rVV10 is typically 20 to 40% too narrow, by our tests, and can be under half the real one."]}, "run_times": {"this_property": ["r²SCAN+rVV10 finite-difference Γ-point phonons with their ground state (16 atoms, 75 k-points): 3.9 min on 16 vCPUs (AMD EPYC).", "r²SCAN DFPT permittivity and Born charges with their ground state (16 atoms, 75 k-points, further k-points of its own for the field's response): 72 s on 16 vCPUs (AMD EPYC).", "r²SCAN+rVV10 single point with band energies, 2 runs (16 atoms, 75 k-points, bands at 56 k-points): 25 to 29 s each on 16 vCPUs (AMD EPYC).", "Together these used 95 vCPU-minutes."]}}